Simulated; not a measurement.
{"formula": "Li8TiO6", "space_group": "P6_3cm", "property": "orbital make-up of the electronic states", "method": {"name": "r²SCAN, with Löwdin's projections of the states", "program": "our DFT code", "known_error": "In our tests on 61 crystals, our DFT code and VASP agreed within 0.05 eV on a centre and 1 point on a share nine times in ten, but another choice of orbitals often changes a share by 10 to 60% of itself, and typically moves a centre by 0.1 eV, or by 0.3 for an early metal's d and 0.7 for a metal's p."}, "notes": ["Our DFT code projects the states on free atoms' orbitals, made orthogonal by Löwdin's method, and our own script averages over energy, so counts and shares are approximate.", "A shell's centre is the mean energy of the middle 80% of its filled states, over all its element's atoms, and its marks are the means around their 10% and 90% points. Its count includes its share of the bonds, so a formally empty shell has one too.", "What a shell has below the lowest energy that is counted, as in the 2s bands of N, O and F, is left out, so its count can be short.", "Energies are from the valence-band top, and states are counted down to −12 eV. A shell may have gaps between its marks, so its centre is a mean and needn't be a level. Weight in a distant band can pull a mark far out, and the centre too.", "The shares of the highest filled and the lowest empty state are means over any states that are degenerate with them. Those within 0.3 eV can differ, since a flatter band nearby can outweigh that state.", "The rest of the states lies in shells that aren't named, such as most elements' outer s, or in no orbital, as between the atoms. Most metals' empty p shells aren't projected on, so their neighbours' counts and shares take in part of that weight.", "The remaining notes are on the crystal's structure and ground state.", "In a wide-gap oxide of Ti, V, Nb, Ta, Mo or W, the gap in r²SCAN is typically 0 to 15% below the measured edge of absorption, by our tests."], "structure": {"cell": {"a": 5.523, "c": 10.72}, "sites": [["Li", "4b", "1/3", "2/3", 0], ["Li", "6c", 0.3148, 0, 0.1385], ["Li", "6c", 0.4005, 0, 0.7784], ["Ti", "2a", 0, 0, 0.4099], ["O", "2a", 0, 0, 0.238], ["O", "4b", "1/3", "2/3", 0.1908], ["O", "6c", 0.3142, 0, 0.9571]], "relaxed_in": "r²SCAN", "starting_structure": "a calculated one from the Materials Project"}, "values": {"filled_shells": {"Ti 3d": {"electrons_per_atom": 2.1, "centre_eV": -3.02, "lower_mark_eV": -3.3, "upper_mark_eV": -2.1}, "O 2p": {"electrons_per_atom": 5.3, "centre_eV": -1.73, "lower_mark_eV": -3.2, "upper_mark_eV": -0.3}}, "shares_within_0.3_eV_of_the_valence_band_top_percent": {"O 2p": 96, "the rest": 4}, "shares_within_0.3_eV_of_the_conduction_band_bottom_percent": {"Ti 3d": 77, "O 2p": 18, "the rest": 5}, "shares_of_the_highest_filled_state_percent": {"O 2p": 97, "the rest": 3}, "shares_of_the_lowest_empty_state_percent": {"Ti 3d": 76, "O 2p": 17, "the rest": 7}}, "ground_state": {"method": "r²SCAN", "program": "our DFT code", "energy_above_hull_meV_per_atom": 9, "magnetic_order": "none"}, "run_times": {"this_property": ["Our DFT code, r²SCAN single point with density of states (30 atoms, 108 k-points, 864-point k-mesh for the density of states): 26 s on 16 vCPUs (Intel Xeon)."]}}